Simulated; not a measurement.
{"formula": "C10H11CoNO8", "space_group": "P2_1", "property": "effective masses", "method": {"name": "r²SCAN+rVV10 without spin–orbit coupling or phonons, as the bare bands' conductivity masses, averaged over each edge's carriers at 300 K", "program": "The DFT code and BoltzTraP2 26.3.1"}, "notes": ["The layers lie in the ab plane.", "A carrier's mass is the harmonic mean over directions.", "The distance to the next band is the least at one k-point, among the states within 0.1 eV of the edge.", "The moments are held in their order, which a real crystal may have lost at 300 K. Another order, even of nearly the same energy, can halve or double a heavy mass.", "Values are capped at 50 mₑ. A heavier mass is only rough, and the interpolation's noise can make it far too light.", "Coordinates of k are in the reciprocal axes of the conventional cell.", "The remaining notes are on the crystal's structure and ground state.", "Without a U, the gap in r²SCAN+rVV10 of a compound with moments on an open d shell can be several times too narrow.", "r²SCAN+rVV10 can choose the wrong magnetic order, or give one to a crystal that really has none."], "caution": "Some of these results are doubtful; see the notes after them.", "values": {"electron_mass_mₑ": 35, "electron_masses_by_direction_mₑ": {"along a": 13, "along b": "over 50", "normal to the ab plane": "over 50"}, "electron_mass_within_layers_mₑ": 24, "electron_density_of_states_mass_mₑ": 14, "effective_density_of_conduction_states_at_300_K_per_cm3": 1.3e+21, "conduction_bottom_at": "zone-boundary point k = (0.5, 0.5, 0)", "distance_to_the_next_conduction_band_of_its_spin_eV": 0.1, "hole_mass_mₑ": 18, "hole_masses_by_direction_mₑ": {"along a": 6.2, "along b": "over 50", "normal to the ab plane": "over 50"}, "hole_mass_within_layers_mₑ": 12, "hole_density_of_states_mass_mₑ": 10, "effective_density_of_valence_states_at_300_K_per_cm3": 8.4e+20, "valence_top_at": "zone-boundary point k = (0.5, 0, 0)", "distance_to_the_next_valence_band_of_its_spin_eV": 0.18}, "structure": {"cell": {"a": 4.899, "b": 10.071, "c": 10.886, "beta": 94.09}, "sites": [["N", "2a", 0.2029, -0.0002, 0.2796], ["H", "2a", 0.0038, -0.015, 0.2475], ["H", "2a", 0.0181, 0.0967, 0.0627], ["H", "2a", 0.0552, 0.9553, 0.4499], ["H", "2a", 0.0896, 0.2478, 0.6315], ["H", "2a", 0.0389, 0.6213, 0.3134], ["H", "2a", 0.1784, 0.3662, 0.3872], ["H", "2a", 0.2372, 0.1061, 0.4498], ["H", "2a", 0.3377, 0.0745, 0.805], ["H", "2a", 0.354, 0.6463, 0.6427], ["H", "2a", 0.389, 0.9069, 0.9541], ["H", "2a", 0.4799, 0.5608, 0.3049], ["Co", "2a", 0.3622, 0.8037, 0.2347], ["C", "2a", 0.1149, 0.8603, 0.738], ["C", "2a", 0.1668, 0.304, 0.9238], ["C", "2a", 0.2006, 0.1461, 0.1024], ["C", "2a", 0.2325, 0.0044, 0.4147], ["C", "2a", 0.3068, 0.2537, 0.041], ["C", "2a", 0.3213, 0.1061, 0.2165], ["C", "2a", 0.346, 0.7815, 0.794], ["C", "2a", 0.4486, 0.6727, 0.7324], ["C", "2a", 0.4671, 0.822, 0.9071], ["C", "2a", 0.5161, 0.4293, 0.5339], ["O", "2a", 0.0113, 0.3083, 0.3608], ["O", "2a", 0.0478, 0.9683, 0.7805], ["O", "2a", 0.0827, 0.7756, 0.0957], ["O", "2a", 0.0842, 0.7056, 0.3541], ["O", "2a", 0.3007, 0.3742, 0.852], ["O", "2a", 0.4262, 0.4521, 0.4249], ["O", "2a", 0.4103, 0.3461, 0.6029], ["O", "2a", 0.5069, 0.6149, 0.2318]], "relaxed_in": "r²SCAN+rVV10", "starting_structure": "a measured one from the Crystallography Open Database"}, "ground_state": {"method": "r²SCAN+rVV10", "program": "dft", "energy_above_hull_meV_per_atom": 137, "magnetic_order": "antiferromagnetic", "kind_of_order_is_decided_in_this_method": false}, "notes_on_the_results": {"notes": ["The conduction band comes within 0.02 eV of its bottom at the zone-boundary point k = (0.5, 0, 0) too.", "Electrons, whose edge lies at the zone-boundary point k = (0.5, 0.5, 0): 12.7 mₑ along a, 250 along b and 280 normal to the ab plane, with a harmonic mean of 34.6. Within the layers the mass runs from 12.7 mₑ along a to 250 along b, with a harmonic mean of 24.1, or 20.2 with the heavier counted as 50. Their band comes within 0.02 eV of that edge at the zone-boundary point k = (0.5, 0, 0), where the gap counts as direct. Their density-of-states mass, with all bands and valleys, is 13.9 mₑ. At the edge's own wavevector, the next band of its spin lies 0.13 eV higher. Among the states within 0.1 eV of the edge, that vertical distance falls to about 0.10 eV.", "Holes, whose edge lies at the zone-boundary point k = (0.5, 0, 0): 6.22 mₑ along a, 420 along b and 10000 normal to the ab plane, with a harmonic mean of 18.4. Within the layers the mass runs from 6.22 mₑ along a to 420 along b, with a harmonic mean of 12.3, or 11.1 with the heavier counted as 50. Their density-of-states mass, with all bands and valleys, is 10.4 mₑ. At the edge's own wavevector, the next band of its spin lies 0.31 eV lower. Among the states within 0.1 eV of the edge, that vertical distance falls to about 0.18 eV.", "HSE06 puts the valence top at zone-boundary point k = (0.5, 0.5, 0), so the holes' masses may differ from these.", "The gap of these bands, 1.62 eV, is well under HSE06's, 3.47, but HSE06 can overstate the gaps of such compounds, so either may be the nearer.", "The remaining notes are on the crystal's structure and ground state.", "The magnetic order is undecided, since the lowest states are too close to rank with confidence."], "on_the_method": {"known_error": "We have no test on magnets or on bands as narrow as its electrons' and holes', whose masses depend strongly on the functional, and whose real carriers often hop as small polarons."}}, "run_times": {"this_property": ["r²SCAN+rVV10 single point with band energies, 5 runs (62 atoms, 72 k-points, spin-polarised): from 3.3 min (bands at 55 k-points) to 7.5 min (bands at 320 k-points) on 16 vCPUs (AMD EPYC), summing to 25 min.", "BoltzTraP2, band interpolation and Boltzmann transport (62 atoms, 10 bands, 394 irreducible k-points): 4 s on 4 vCPUs (AMD EPYC).", "Together these used 6.7 vCPU-hours."]}}